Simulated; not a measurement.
{"formula": "TaNbGaC", "space_group": "P6_3mc", "property": "surface energy and work function", "of": {"face": "(1 0 -1 1)", "terminations": ["C, with Ga at 0.22 Å and Ta at 0.68 Å beneath it as cut", "Ga, with Nb at 0.46 Å beneath it as cut"]}, "method": {"name": "r²SCAN on a slab", "program": "dft", "known_error": "In our r²SCAN tests, work functions were 0.2 eV too low on average and up to 0.7 (37 faces of 16 crystals), and five elements' mean surface energies within 21% of measurement; compounds' are untested."}, "notes": ["The surface stress is rough: in our test on one face of a metal, it went from 0.8 to 1.9 N/m with the mesh and the thickness.", "The cut breaks 9.3 Ga–Ga (3.12 Å), 9.3 Nb–Nb (3.12 Å), 9.3 Ta–Ta (3.12 Å), 6.9 Nb–C (2.19 Å), 6.9 Ta–Nb (3.04 Å), 4.6 Nb–Ga (2.82 Å), 4.6 Ta–C (2.17 Å) and 4.6 Ta–Ga (2.82 Å) bonds per nm², for the two new faces together.", "The slab's two sides differ, so its energy and stress are their means, and any pair of numbers is in the order of the terminations.", "The slab is bare and stoichiometric. A learned potential (PET-OMat) chose its cut and starting positions, from which r²SCAN relaxed it, with its middle held. A reconstruction may have been missed, and no other thickness was tried.", "The values leave out spin–orbit coupling."], "structure": {"cell": {"a": 3.121, "c": 13.567}, "sites": [["Ta", "2b", "1/3", "2/3", 0], ["Nb", "2b", "1/3", "2/3", 0.3191], ["Ga", "2b", "1/3", "2/3", 0.6594], ["C", "2a", 0, 0, 0.4109]], "relaxed_in": "r²SCAN", "starting_structure": "a calculated one from the Open Quantum Materials Database", "slab": {"atoms": 32, "thickness_A": 10.6, "surface_cell": {"a": 3.12, "b": 13.92, "gamma": 83.6}}}, "values": {"mean_surface_energy_J_per_m2": 2.34, "work_function_eV": [4.51, 4.08], "mean_tensile_surface_stress_averaged_over_directions_N_per_m": 1.4, "outer_atoms_move_out_from_slab_middle_A": [{"C": -0.19}, {"Ga": -0.13}]}, "ground_state": {"method": "r²SCAN", "program": "dft", "energy_above_hull_meV_per_atom": 9, "magnetic_order": "none"}, "notes_on_the_results": {"notes": ["Another cut of this face gives 2.29 J/m², as the mean of its two sides."]}, "run_times": {"this_property": ["The learned potential PET-OMat, first guess at the structure, which DFT may not use (8 atoms): 9 s on 4 vCPUs (Intel Xeon).", "The learned potential PET-OMat, screening and relaxations of candidate slabs, 3 runs (at most 112 atoms): from 28 s (1 face) to 4.6 min (13 faces) on 16 vCPUs (AMD EPYC), summing to 6.0 min.", "r²SCAN relaxation in a fixed cell, 3 runs (32 atoms, 36 k-points, cell with vacuum): from 48 s to 2.0 min (both of those: 6 steps) on 16 vCPUs, summing to 4.4 min.", "r²SCAN relaxation in a fixed cell (8 atoms, 144 k-points, cell with vacuum, 5 steps): 12 s on 4 vCPUs (AMD EPYC).", "r²SCAN single point, 3 runs (32 atoms, 72 k-points, cell with vacuum): 42 to 88 s each on 16 vCPUs, summing to 2.9 min.", "r²SCAN single point, 4 runs (8 atoms): from 12 s (324 k-points, cell with vacuum) to 2.0 min (1,800 k-points) on 4 vCPUs (AMD EPYC), summing to 3.8 min.", "Together these used 3.8 vCPU-hours.", "These runs were for 4 cuts of its faces together."]}}